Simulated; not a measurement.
{"formula": "Yb2Au3In5", "space_group": "Cmc2_1", "property": "relaxed structure and formation energy", "method": {"name": "r²SCAN", "program": "our DFT code", "known_error": "On alloys and other crystals with few anions or none in our tests, it missed measured formation enthalpies by 0.05 eV per atom and volumes by 1.5% on average. Its competing phases and elements may have used any of our builds. Put on one zero, their energies agreed within 0.13 meV per atom in nine of ten, but about one magnetic run in fifty ended in another state."}, "notes": ["The hull is built from a list of measured and predicted phases of these elements, in the same method. Most of those were relaxed by a learned potential and then loosely by DFT, which in a few left the potential's cell as it was.", "In our tests the cohesive energies of 22 transition metals missed by 0.4 eV per atom on average, and a compound carries its elements' errors in proportion.", "The states at the Fermi level are averaged over about 0.1 eV.", "A label such as Yb1 counts that element's sites, in the structure's order.", "The formation energy is relative to fcc Yb, fcc Au and tetragonal In.", "Our list of phases has no other structure of this formula, so none was compared.", "r²SCAN binds trivalent Yb too weakly, by about 0.6 eV for each Yb atom beyond its usual error, and divalent YbCl₂ by 0.4, in our tests against measurement. It also puts Yb's filled 4f levels too high, which narrows the gap of a compound of divalent Yb or closes it."], "caution": "Some of these results are doubtful; see the notes after them.", "structure": {"cell": {"a": 4.533, "b": 27.005, "c": 7.475}, "sites": [["Yb", "4a", 0, 0.0205, 0], ["Yb", "4a", 0, 0.3235, 0.0768], ["Au", "4a", 0, 0.1103, 0.7576], ["Au", "4a", 0, 0.2736, 0.5787], ["Au", "4a", 0, 0.4561, 0.7824], ["In", "4a", 0, 0.0992, 0.371], ["In", "4a", 0, 0.2058, 0.2848], ["In", "4a", 0, 0.2077, 0.871], ["In", "4a", 0, 0.3786, 0.5202], ["In", "4a", 0, 0.4462, 0.1671]], "relaxed_in": "r²SCAN", "before_relaxation": {"source": "a calculated one from the Materials Project", "space_group": "Cmc2_1", "cell": {"a": 3.82, "b": 30.109, "c": 8.235}, "sites": [["Yb", "4a", 0, 0.0253, 0], ["Yb", "4a", 0, 0.3249, 0.0877], ["Au", "4a", 0, 0.1133, 0.7812], ["Au", "4a", 0, 0.2569, 0.5863], ["Au", "4a", 0, 0.4646, 0.7996], ["In", "4a", 0, 0.0993, 0.3924], ["In", "4a", 0, 0.2015, 0.2866], ["In", "4a", 0, 0.2044, 0.8813], ["In", "4a", 0, 0.3786, 0.5554], ["In", "4a", 0, 0.4483, 0.1715]]}}, "values": {"formation_energy_eV_per_atom": -0.59, "energy_above_hull_meV_per_atom": 0, "cohesive_energy_eV_per_atom": 3.22, "band_gap_eV": 0.0, "states_at_fermi_level_per_eV_per_atom": 0.62, "unenhanced_sommerfeld_coefficient_mJ_per_K2_per_mol_of_atoms": 1.45, "density_g_per_cm3": 10.97, "volume_Å3_per_atom": 22.87, "magnetic_order": "none", "formation_energy_with_spin_orbit_eV_per_atom": -0.609, "band_gap_with_spin_orbit_eV": 0.0, "states_at_fermi_level_with_spin_orbit_per_eV_per_atom": null, "dimensions_of_bonding": 3, "is_polar": true, "nearest_neighbours_Å": {"Au–In": 2.76, "Yb–Au": 3.03}, "neighbours": {"Yb1": "5 Au (1 at 3.03, 2 at 3.16 and 2 at 3.29 Å) and 8 In at 3.27 to 3.55 Å", "Yb2": "4 Au (2 at 3.19 and 2 at 3.47 Å) and 10 In at 3.24 to 3.63 Å", "Au1": "6 In at 2.76 to 3.01 Å and 3 Yb (1 at 3.03 and 2 at 3.19 Å)", "Au2": "7 In at 2.79 to 2.87 Å and 2 Yb at 3.47 Å", "Au3": "5 In at 2.78 to 2.89 Å and 4 Yb (2 at 3.16 and 2 at 3.29 Å)", "In1": "3 Au (2 at 2.79 and 1 at 2.91 Å), 5 In (1 at 2.95, 2 at 3.40 and 2 at 3.52 Å) and 4 Yb (1 at 3.37, 2 at 3.44 and 1 at 3.49 Å)", "In2": "3 Au (2 at 2.80 and 1 at 2.86 Å), 4 In (1 at 2.95, 1 at 3.09 and 2 at 3.32 Å) and 3 Yb (2 at 3.24 and 1 at 3.54 Å)", "In3": "4 Au (1 at 2.76, 2 at 2.79 and 1 at 2.82 Å), 5 In (1 at 3.09, 2 at 3.32 and 2 at 3.44 Å) and 3 Yb (2 at 3.27 and 1 at 3.49 Å)", "In4": "4 Au (2 at 2.87 and 2 at 3.01 Å), 5 In (1 at 3.21, 2 at 3.44 and 2 at 3.52 Å) and 3 Yb (2 at 3.55 and 1 at 3.63 Å)", "In5": "4 Au (1 at 2.78, 2 at 2.81 and 1 at 2.89 Å), 3 In (1 at 3.21 and 2 at 3.40 Å) and 5 Yb (2 at 3.27, 1 at 3.38 and 2 at 3.48 Å)"}, "shortest_distances_of_other_pairs_Å": {"Yb–Yb": 3.9}, "lowest_mixture_of_other_formulas": [{"formula": "YbAuIn2", "space_group": "Cmcm", "share_of_atoms": 0.4, "formation_energy_eV_per_atom": -0.633, "structure_is_from": "the Materials Project"}, {"formula": "AuIn2", "space_group": "Fm-3m", "share_of_atoms": 0.3, "formation_energy_eV_per_atom": -0.312, "structure_is_from": "the Materials Project"}, {"formula": "YbAuIn", "space_group": "P-62m", "share_of_atoms": 0.3, "formation_energy_eV_per_atom": -0.799, "structure_is_from": "the Materials Project"}], "energy_above_that_mixture_meV_per_atom": -4}, "measured": ["Measured at an unlisted temperature: a = 4.535 Å, b = 26.824 Å and c = 7.464 Å (Sebastian et al., Inorganic Chemistry, 2010; COD 4317041). The relaxed volume is 0.8% larger. In the measured cell, the relaxed fractional coordinates put every atom within 0.07 Å of its measured place.", "Measured: volume 22.70 Å³/atom (293 K, diffraction)."], "notes_on_the_results": {"notes": ["DFT reaches this structure both by itself and after a learned potential has taken the relaxation's first steps. No distortion of lower symmetry was looked for, except any that an order of spins or orbitals brings, so the crystal may be unstable against one.", "The values with spin–orbit coupling rest on a further run, with no atom moved. All the others leave it out. In our tests on six compounds, our DFT code and VASP differed by 0.01 eV per atom on average in the coupling's effect on the formation energy. The states vary steeply with energy near the Fermi level, so their average can be far from the density at that level itself.", "The crystal's relaxation moved far from the starting structure.", "No lower state came from starting with parallel or opposed spins."]}, "run_times": {"relaxation_and_ground_state": ["The learned potential PET-MAD, first guess at the structure, which DFT may not use (20 atoms): 12 s on 4 vCPUs (Intel Xeon).", "Our DFT code, r²SCAN single point, 5 runs (20 atoms): from 34 s (100 k-points, light settings) to 72 s (36 k-points, spin-polarised) on 4 vCPUs, summing to 4.6 min.", "Our DFT code, r²SCAN single point, 9 runs: from 26 s (20 atoms, 80 k-points, spin-polarised, light settings) to 2.1 min (40 atoms, 40 k-points, spin-polarised, light settings) on 16 vCPUs, summing to 9.5 min.", "Our DFT code, r²SCAN relaxation, 3 runs (20 atoms): from 16 s (36 k-points, 3 steps) to 47 s (60 k-points, 8 steps) on 16 vCPUs (AMD EPYC), summing to 1.8 min.", "Our DFT code, r²SCAN single point with band energies (20 atoms, 120 k-points, bands at 118 k-points): 68 s on 16 vCPUs (AMD EPYC).", "Our DFT code, r²SCAN single point with density of states (20 atoms, 80 k-points, 640-point k-mesh for the density of states): 49 s on 16 vCPUs (AMD EPYC).", "Our DFT code, r²SCAN+SOC single point with density of states (20 atoms, 80 k-points, 640-point k-mesh for the density of states): 3.3 min on 16 vCPUs (AMD EPYC).", "Together these used 4.7 vCPU-hours."]}}